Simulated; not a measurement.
{"formula": "CaRh3As2", "space_group": "C2/m", "property": "relaxed structure and formation energy", "method": {"name": "r²SCAN", "program": "dft", "known_error": "On compounds other than oxides and halides in our tests, it missed measured formation enthalpies by 0.06 eV per atom and volumes by 1.6% on average. Its competing phases and elements may have used any of our builds. Put on one zero, their energies agreed within 0.13 meV per atom in nine of ten, but about one magnetic run in fifty ended in another state."}, "notes": ["A learned potential took the relaxation's first steps, and DFT finished it. No distortion of lower symmetry was looked for, except any that an order of spins or orbitals brings, so the crystal may be unstable against one.", "The hull is built from a list of measured and predicted phases of these elements, in the same method. Most of those were relaxed by a learned potential and then loosely by DFT, which in a few left the potential's cell as it was.", "In our tests the cohesive energies of 22 transition metals missed by 0.4 eV per atom on average, and a compound carries its elements' errors in proportion.", "The states at the Fermi level are averaged over about 0.1 eV.", "A label such as Ca1 counts that element's sites, in the structure's order.", "The formation energy is relative to fcc Ca, fcc Rh and black As (not its usual form).", "Our list of phases has no other structure of this formula, so none was compared."], "structure": {"cell": {"a": 16.21, "b": 3.97, "c": 9.859, "beta": 107.42}, "sites": [["Ca", "2a", 0, 0, 0], ["Ca", "4i", 0.1596, 0, 0.7002], ["Rh", "2d", 0, 0.5, 0.5], ["Rh", "4i", 0.0381, 0, 0.3228], ["Rh", "4i", 0.2171, 0, 0.3963], ["Rh", "4i", 0.319, 0, 0.0384], ["Rh", "4i", 0.3751, 0, 0.7913], ["As", "4i", 0.194, 0, 0.1303], ["As", "4i", 0.362, 0, 0.5437], ["As", "4i", 0.4595, 0, 0.218]], "relaxed_in": "r²SCAN", "before_relaxation": {"source": "a calculated one from the Alexandria database", "space_group": "C2/m", "cell": {"a": 16.362, "b": 4.006, "c": 9.935, "beta": 107.58}, "sites": [["Ca", "2a", 0, 0, 0], ["Ca", "4i", 0.16, 0, 0.6998], ["Rh", "2d", 0, 0.5, 0.5], ["Rh", "4i", 0.0379, 0, 0.3231], ["Rh", "4i", 0.2169, 0, 0.3956], ["Rh", "4i", 0.3187, 0, 0.0383], ["Rh", "4i", 0.3759, 0, 0.7929], ["As", "4i", 0.1936, 0, 0.1294], ["As", "4i", 0.3622, 0, 0.5443], ["As", "4i", 0.4592, 0, 0.2179]]}}, "values": {"formation_energy_eV_per_atom": -0.812, "energy_above_hull_meV_per_atom": 21, "cohesive_energy_eV_per_atom": 4.84, "band_gap_eV": 0.0, "states_at_fermi_level_per_eV_per_atom": 0.38, "unenhanced_sommerfeld_coefficient_mJ_per_K2_per_mol_of_atoms": 0.89, "density_g_per_cm3": 8.21, "volume_Å3_per_atom": 16.82, "magnetic_order": "none", "dimensions_of_bonding": 3, "is_polar": false, "nearest_neighbours_Å": {"Rh–As": 2.36, "Ca–As": 3.02}, "neighbours": {"Ca1": "6 As (2 at 3.02 and 4 at 3.14 Å) and 6 Rh (2 at 3.06 and 4 at 3.13 Å) [CaAs₆ octahedron, angles 79 to 101°]", "Ca2": "6 As (2 at 3.04, 2 at 3.06 and 2 at 3.16 Å) and 5 Rh (1 at 3.14, 2 at 3.16 and 2 at 3.19 Å) [CaAs₆ trigonal prism]", "Rh1": "4 As (2 at 2.40 and 2 at 2.66 Å) and 4 Rh at 2.83 Å", "Rh2": "4 As (2 at 2.42 and 2 at 2.65 Å), 5 Rh (1 at 2.77, 2 at 2.83 and 2 at 2.85 Å) and 2 Ca at 3.06 and 3.14 Å", "Rh3": "4 As (1 at 2.36, 2 at 2.53 and 1 at 2.54 Å) and 5 Rh (1 at 2.77 and 4 at 2.82 Å) [RhAs₄ tetrahedron, angles 104 to 117°]", "Rh4": "4 As (1 at 2.43, 1 at 2.45 and 2 at 2.56 Å) and 3 Rh (1 at 2.84 and 2 at 2.92 Å) [RhAs₄ tetrahedron, angles 102 to 115°]", "Rh5": "4 As (1 at 2.39, 2 at 2.51 and 1 at 2.71 Å) and 5 Rh (2 at 2.82, 1 at 2.84 and 2 at 2.85 Å)", "As1": "6 Rh at 2.45 to 2.56 Å and 3 Ca (1 at 3.02 and 2 at 3.16 Å)", "As2": "7 Rh at 2.36 to 2.65 Å and 2 Ca at 3.06 Å", "As3": "5 Rh at 2.42 to 2.71 Å and 4 Ca (2 at 3.04 and 2 at 3.14 Å)"}, "shortest_distances_of_other_pairs_Å": {"Ca–Ca": 3.97}, "lowest_mixture_of_other_formulas": [{"formula": "Ca5Rh19As12", "space_group": "P-62m", "share_of_atoms": 0.923, "formation_energy_eV_per_atom": -0.804, "structure_is_by_analogy": true}, {"formula": "Ca3Rh2As2", "space_group": "Pbcm", "share_of_atoms": 0.045, "formation_energy_eV_per_atom": -1.043, "structure_is_from": "Alexandria"}, {"formula": "Ca3As2", "space_group": "Pnma", "share_of_atoms": 0.032, "formation_energy_eV_per_atom": -1.376, "structure_is_from": "our own calculations"}], "energy_above_that_mixture_meV_per_atom": 21}, "notes_on_the_results": {"notes": ["Through its 6 As, Ca1 shares edges with 4 Ca and 10 Rh, and corners with 8 Ca (Ca–As–Ca 138 to 151°) and 12 Rh. Through its 6 As, Ca2 shares faces with 2 Ca, edges with 1 Ca and 11 Rh, and corners with 4 Ca (Ca–As–Ca 138 to 151°) and 14 Rh. Through its 4 As, each Rh shares edges with 3 to 5 Ca and 3 to 7 Rh, and corners with 3 to 6 Ca and 6 to 13 Rh (Rh–As–Rh 102 to 149°).", "The relaxed crystal is itself among the listed phases, one from Alexandria.", "No lower state came from starting with parallel spins."]}, "run_times": {"relaxation_and_ground_state": ["The learned potential PET-MAD, first guess at the structure, which DFT may not use (18 atoms): 16 s on 4 vCPUs (AMD EPYC).", "r²SCAN single point (18 atoms, 36 k-points, spin-polarised): 24 s on 4 vCPUs (AMD EPYC).", "r²SCAN single point, 4 runs (18 atoms): from 8 s (120 k-points, light settings) to 28 s (375 k-points) on 16 vCPUs, summing to 70 s.", "r²SCAN relaxation (18 atoms, 144 k-points, 6 steps): 26 s on 16 vCPUs (AMD EPYC).", "r²SCAN single point with band energies (18 atoms, 160 k-points, bands at 232 k-points): 47 s on 16 vCPUs (AMD EPYC).", "Together these used 41 vCPU-minutes."]}}